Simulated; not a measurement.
{"molecule": "La(SiH3)3", "what": "How tris(silyl)lanthanum ionises, takes up an electron and breaks into ions, in the gas", "formula": "H9LaSi3", "ligands": {"SiH3": "silyl"}, "about": "Each species is calculated as one molecule in vacuum, in its lowest form found. Molecules are chosen to fill series, and some have never been made.", "note": "La(SiH3)3 has 1 further La–H contact at a bonding distance (2.47 Å).", "series": ["The ions of M(SiH3)3, in the gas", "The ions of LaX3, in the gas", "The ions of LaCp₃₋ₙ(SiH3)ₙ, in the gas", "The ions of La(SiH3)₃₋ₙClₙ, in the gas", "Ions by the loss of SiH3 from M(SiH3)3, in the gas", "Ions by the loss of X from LaX3, in the gas"], "method": {"program": "PySCF 2.15.1, with density fitting. Our own code converges most of its orbitals, by direct minimisation, moves the atoms, and does some of its sums in a faster order.", "structures": "Relaxed in ωB97X-D3(BJ) and def2-TZVP (def2-SVP on C and H past 12 atoms), with core potentials beyond Kr, and with diffuse s and p functions for an anion. Differences of its forces gave the harmonic vibrations. Hirshfeld's charges and spins rest on spherical, spin-restricted Hartree–Fock atoms in their ground configurations, with fractional fillings.", "search": "A neutral's shapes, conformers and spins were searched with the learned potential OrbMol-v2, and then with DFT. Each ion was relaxed in its likely spins, first in def2-SVP, from the neutral's structure, from forms that the potential proposed and, with up to 8 atoms, from stretched and bent ones. It's the lowest form that any start reached, even if its bonds changed. Other isomers weren't searched for, and may lie lower. For La(SiH3)3⁻, La(SiH3)2⁺ and La(SiH3)2⁻, a low form with other bonds that the search had passed over was then tried in ωB97M-V. Whatever its spin, such a further form is given only if, with the shared terms, it's over 0.05 eV below the first in ωB97M-V, and below it in another functional too.", "energies": "Differences of single points on those structures, with all electrons and scalar relativity (X2C), in x2c-TZVPPall with diffuse s, p and d functions (on H, x2c-TZVPall with a diffuse s). Each electronic state is the lowest found in ωB97X-D3(BJ), and the other methods start from it. Open shells are unrestricted, and so is a singlet where that was found to lower it. The main method is ωB97M-V, whose VV10 term is added after convergence, and B2GP-PLYP is a double hybrid. Each species has the spin that is lowest in ωB97M-V, unless all three other functionals put another lower. PBE0, and r²SCAN more so, tend to spread a hole or an extra electron too widely, which makes such ions too stable. An anion counts only if it holds its electron, in ωB97M-V and at its own structure, since the energy of one that doesn't depends on the basis.", "CCSD(T)": "On BHandHLYP's determinant of the same state, in x2c-QZVPPall with diffuse s to f functions (on H, x2c-TZVPPall with diffuse s and p). The empty orbitals are cut to the natural ones with fillings over about 10⁻⁴, and MP2 adds the rest. The valence is correlated, with the outer core of groups 1 to 12 and the filled d shell of groups 13 and 14. It isn't extrapolated to a complete basis.", "shared_terms": "Every method's value includes the same spin–orbit shift, from two-component X2C with Boettger's screening, in a split-valence basis, with 30% exact and 70% non-collinear Slater exchange, whose spin part is scaled where a transition metal's spin would otherwise change. In tests that scaling itself lowered a state by up to 0.14 eV (2% of an ionisation energy), and which states had it isn't recorded. The shift can also miss much of a degenerate level's lowering, which matters most in small radicals of heavy metals. Adiabatic values and thresholds are for 0 K, with the same unscaled zero-point energies. Vertical ones have none. An affinity is positive where the anion lies below the neutral.", "neutrals_whose_search_was_refined_in_PBE0-D3(BJ)_in_dft": ["La(SiH3)3", "La(SiH3)2", "SiH3"]}, "checks_against_measurements": ["On 24 measured vertical ionisation energies of transition metals' compounds (d⁰ and d¹⁰ halides and oxides, metallocenes and two carbonyls), ωB97M-V is off by a mean of 0.22 eV (2.3%), which passes the limit of 5% that was set beforehand, as do its trends. It had no case like this one, so this counts as unchecked.", "On 23 measured adiabatic ionisation energies of transition metals' compounds (small oxides, carbonyls, Cp compounds and three monofluorides), ωB97M-V is off by a mean of 0.22 eV (2.9%), which passes the limit of 5% that was set beforehand, as do its trends. It had no case like this one, so this counts as unchecked.", "On 36 measured adiabatic electron affinities of transition metals' compounds (mostly oxides and carbonyls, with only two halides), ωB97M-V is off by a mean of 0.20 eV (9.8%), which passes the limit of 12% that was set beforehand, as do its trends. It had no case like this one, so this counts as unchecked.", "On 14 measured vertical detachment energies (two thirds of them of metal halides' closed-shell anions), ωB97M-V is off by a mean of 0.13 eV (2.7%), but that is too few to judge. It gave no value for 1 more. Its mean signed error is -2.0%, and its largest is 0.22 eV. Its differences between related molecules are 17% off, and 5 of the 5 that are clearly not zero have the right sign. The other methods' mean errors are PBE0-D3(BJ) 11.1% on 14, r²SCAN-D4 15.0% on 14, B2GP-PLYP-D3(BJ) 5.4% on 14, CCSD(T) 1.2% on 14.", "On 16 measured thresholds of dissociative ionisation (of halomethanes, three hydrides and three carbonyls), ωB97M-V is off by a mean of 0.25 eV (2.1%), which passes the limit of 3% that was set beforehand, as do its trends. It had no case like this one, so this counts as unchecked.", "Vertical affinities and the other thresholds have no check of their own."], "check_of_the_search": "120 of these molecules, of up to 25 atoms, were drawn at random and calculated again from other starts, with twice the search. Of 63 main-group ones, 59 kept their ionisation energies and adiabatic affinity within 0.05 eV (about 0.5% of an ionisation energy), and in 1 a value changed by over 0.2 eV or only one search found the ion. Of 57 with a transition metal, 54 kept their ionisation energies and adiabatic affinity within 0.05 eV (about 0.5% of an ionisation energy), and in none a value changed by over 0.2 eV or only one search found the ion.", "check_in_a_second_code": "Psi4 1.11 repeated ωB97M-V's single points for 56 small molecules drawn at random, from its own first guess and with no search for the electronic state. Of 99 adiabatic ionisation energies and affinities, 88 agree within 0.02 eV (about 0.2% of an ionisation energy, or 1% of an affinity), and 9 differ by over 0.1 eV. In 8 of those Psi4's total energies are the higher, as they would be if it stopped in a higher state. The median difference is 0.3 meV. ", "ionisation": {"vertical_ionisation_energy": {"eV": {"ωB97M-V": 8.19, "PBE0-D3(BJ)": 7.87, "r²SCAN-D4": 7.72, "B2GP-PLYP-D3(BJ)": 7.98, "CCSD(T)": 8.16}, "agreement": "They agree on its sign, and span 0.47 eV (6% of ωB97M-V's).", "of_which_eV": {"spin–orbit": 0.0}}, "adiabatic_ionisation_energy": {"the_ion_is": "rearranged", "eV": {"ωB97M-V": 5.86, "PBE0-D3(BJ)": 5.7, "r²SCAN-D4": 5.71, "B2GP-PLYP-D3(BJ)": 5.76, "CCSD(T)": 5.9}, "agreement": "They agree on its sign, and span 0.20 eV (3% of ωB97M-V's).", "of_which_eV": {"zero-point": 0.17, "spin–orbit": 0.02}}, "the_ion's_relaxation_from_the_neutral's_structure_in_ωB97M-V_eV": -2.51, "the_orbital_that_is_emptied_in_ωB97M-V": {"percent_on": {"Si 3p": 57, "La 5d": 23, "H 1s": 9, "Si 3s": 6}, "rms_radius_Å": 2.5, "without_that_electron_it_is_a": "doublet"}, "notes": ["La(SiH3)3⁺ has 2 new La–H contacts at a bonding distance (2.25, 2.42 Å) and 1 new Si–Si contact at a bonding distance (2.31 Å).", "A spectrum is unlikely to show the adiabatic value, since that form is so unlike the neutral, and a barrier may lie between them."]}, "attachment": {"vertical_electron_affinity": {"eV": {"ωB97M-V": 1.43, "PBE0-D3(BJ)": 1.48, "r²SCAN-D4": 1.53, "B2GP-PLYP-D3(BJ)": 1.44, "CCSD(T)": 1.53}, "agreement": "They agree on its sign, and span 0.10 eV (7% of ωB97M-V's).", "of_which_eV": {"spin–orbit": 0.0}}, "adiabatic_electron_affinity": {"eV": {"ωB97M-V": 1.67, "PBE0-D3(BJ)": 1.68, "r²SCAN-D4": 1.75, "B2GP-PLYP-D3(BJ)": 1.64, "CCSD(T)": 1.76}, "agreement": "They agree on its sign, and span 0.12 eV (7% of ωB97M-V's).", "of_which_eV": {"zero-point": 0.05, "spin–orbit": 0.0}}, "anion's_vertical_detachment_energy": {"eV": {"ωB97M-V": 1.71, "PBE0-D3(BJ)": 1.73, "r²SCAN-D4": 1.78, "B2GP-PLYP-D3(BJ)": 1.71, "CCSD(T)": 1.78}, "agreement": "They agree on its sign, and span 0.07 eV (4% of ωB97M-V's).", "of_which_eV": {"spin–orbit": 0.0}}, "the_ion's_relaxation_from_the_neutral's_structure_in_ωB97M-V_eV": -0.2, "the_extra_electron's_orbital_in_the_relaxed_anion_in_ωB97M-V": {"percent_on": {"La 5d": 67, "La 6s": 24, "beyond the free atoms' filled and partly filled shells": 6}, "rms_radius_Å": 2.2, "without_that_electron_it_is_a": "singlet"}}, "breaking": {"a_threshold_is": "The least energy that an electron has to bring, for two parts at rest in their lowest forms. An ion can appear later than that, since no barrier or rate of breaking is calculated, and attachment happens only at the molecule's resonances, which aren't calculated either. A negative threshold means that the step gives out energy. To break a bond into neutrals or an ion pair, an electron usually has to excite the molecule first, which can take several eV more than the energy given. Only the breaks that are listed were calculated, and another, such as one within a ligand or the loss of H2 or HX, may need less.", "breaks": [{"parts": [{"species": "La(SiH3)2", "name": "bis(silyl)lanthanum", "spins": {"La(SiH3)2": "doublet", "La(SiH3)2⁺": "singlet", "La(SiH3)2⁻": "singlet"}, "in_ωB97M-V_eV": {"adiabatic ionisation energy, to La(SiH3)2⁺ (rearranged)": 5.18, "adiabatic electron affinity, to La(SiH3)2⁻ (rearranged)": 1.76}, "notes": ["La(SiH3)2 has 2 further La–H contacts at a bonding distance (2.45 Å).", "La(SiH3)2⁺ has 2 new La–H contacts at a bonding distance (2.44, 2.45 Å).", "In the search's def2-SVP, the lowest form with the neutral's bonds is a singlet 0.2 eV higher, which may not be a minimum.", "La(SiH3)2⁻ has 2 new La–H contacts at a bonding distance (2.47 Å).", "In the search's def2-SVP, the lowest form with the neutral's bonds is a singlet 0.3 eV higher, which may not be a minimum."]}, {"species": "SiH3", "name": "silyl radical", "spins": {"SiH3": "doublet", "SiH3⁺": "singlet", "SiH3⁻": "singlet"}, "in_ωB97M-V_eV": {"adiabatic ionisation energy": 7.97, "adiabatic electron affinity": 1.45}}], "thresholds": [{"bond dissociation energy at 0 K": "La(SiH3)3 → La(SiH3)2 + SiH3", "eV": {"ωB97M-V": 2.34, "PBE0-D3(BJ)": 2.3, "r²SCAN-D4": 2.16, "B2GP-PLYP-D3(BJ)": 2.37, "CCSD(T)": 2.32}, "agreement": "They agree on its sign, and span 0.21 eV (9% of ωB97M-V's).", "of_which_eV": {"zero-point": -0.05, "spin–orbit": 0.02}}, {"dissociative ionisation": "e⁻ + La(SiH3)3 → La(SiH3)2⁺ (rearranged) + SiH3 + 2 e⁻", "eV": {"ωB97M-V": 7.52, "PBE0-D3(BJ)": 7.57, "r²SCAN-D4": 7.46, "B2GP-PLYP-D3(BJ)": 7.58, "CCSD(T)": 7.56}, "agreement": "They agree on its sign, and span 0.12 eV (2% of ωB97M-V's).", "of_which_eV": {"zero-point": 0.02, "spin–orbit": 0.02}, "dissociation_energy_of_La(SiH3)3⁺_into_these_in_ωB97M-V_eV": 1.66}, {"dissociative ionisation": "e⁻ + La(SiH3)3 → La(SiH3)2 + SiH3⁺ + 2 e⁻", "eV": {"ωB97M-V": 10.31, "PBE0-D3(BJ)": 10.52, "r²SCAN-D4": 10.51, "B2GP-PLYP-D3(BJ)": 10.38, "CCSD(T)": 10.41}, "agreement": "They agree on its sign, and span 0.21 eV (2% of ωB97M-V's).", "of_which_eV": {"zero-point": -0.03, "spin–orbit": 0.02}, "dissociation_energy_of_La(SiH3)3⁺_into_these_in_ωB97M-V_eV": 4.45}, {"dissociative attachment": "e⁻ + La(SiH3)3 → La(SiH3)2⁻ (rearranged) + SiH3", "eV": {"ωB97M-V": 0.58, "PBE0-D3(BJ)": 0.81, "r²SCAN-D4": 0.82, "B2GP-PLYP-D3(BJ)": 0.74, "CCSD(T)": 0.53}, "agreement": "They agree on its sign, and span 0.29 eV (50% of ωB97M-V's).", "of_which_eV": {"zero-point": -0.06, "spin–orbit": 0.02}, "dissociation_energy_of_La(SiH3)3⁻_into_these_in_ωB97M-V_eV": 2.25}, {"dissociative attachment": "e⁻ + La(SiH3)3 → La(SiH3)2 + SiH3⁻", "eV": {"ωB97M-V": 0.89, "PBE0-D3(BJ)": 0.98, "r²SCAN-D4": 0.89, "B2GP-PLYP-D3(BJ)": 1.12, "CCSD(T)": 0.94}, "agreement": "They agree on its sign, and span 0.23 eV (26% of ωB97M-V's).", "of_which_eV": {"zero-point": -0.1, "spin–orbit": 0.02}, "dissociation_energy_of_La(SiH3)3⁻_into_these_in_ωB97M-V_eV": 2.56}, {"ion pair": "e⁻ + La(SiH3)3 → La(SiH3)2⁺ (rearranged) + SiH3⁻ + e⁻", "eV": {"ωB97M-V": 6.07, "PBE0-D3(BJ)": 6.25, "r²SCAN-D4": 6.19, "B2GP-PLYP-D3(BJ)": 6.34, "CCSD(T)": 6.19}, "agreement": "They agree on its sign, and span 0.27 eV (4% of ωB97M-V's).", "of_which_eV": {"zero-point": -0.03, "spin–orbit": 0.02}}]}], "notes": ["In ωB97M-V the lowest dissociative ionisation here is e⁻ + La(SiH3)3 → La(SiH3)2⁺ (rearranged) + SiH3 + 2 e⁻, at 7.52 eV. It's the lowest in the other methods too.", "Of the thresholds given, the lowest whose ion keeps its own bonds is e⁻ + La(SiH3)3 → La(SiH3)2 + SiH3⁺ + 2 e⁻, at 10.31 eV.", "In ωB97M-V the lowest dissociative attachment here is e⁻ + La(SiH3)3 → La(SiH3)2⁻ (rearranged) + SiH3, at 0.58 eV. It's the lowest in the other methods too.", "Of the thresholds given, the lowest whose ion keeps its own bonds is e⁻ + La(SiH3)3 → La(SiH3)2 + SiH3⁻, at 0.89 eV."]}, "structures": [{"species": "La(SiH3)3", "spin": "singlet", "in_ωB97X-D3(BJ)": {"parts": [{"part": "La", "count": 1, "Hirshfeld_charge_e": 0.79}, {"part": "SiH3", "count": 2, "distances_Å": {"La–Si": 2.987}, "Hirshfeld_charge_e": -0.28}, {"part": "SiH3", "count": 1, "distances_Å": {"La–Si": 2.85}, "Hirshfeld_charge_e": -0.22}], "angles_degrees": {"Si–La–Si": [117, 119]}, "zero_point_energy_eV": 1.871, "atoms_Å": "La 0.000 0.000 0.000; Si 0.932 -1.225 -2.560; H 2.046 -2.224 -2.468; H 1.460 -0.165 -3.491; H -0.139 -1.908 -3.359; Si -2.747 0.719 0.247; H -3.406 1.268 1.474; H -3.687 1.029 -0.875; H -1.647 1.835 0.003; Si 1.535 -0.681 2.471; H 2.259 0.532 2.992; H 0.696 -1.129 3.632; H 2.606 -1.722 2.339"}}, {"species": "La(SiH3)3⁺", "spin": "doublet", "⟨S²⟩_in_ωB97M-V": 0.75, "starts_relaxed": {"by the learned potential": 16, "by DFT": 3}, "in_ωB97X-D3(BJ)": {"parts": [{"part": "La", "count": 1, "Hirshfeld_charge_e": 0.89, "Hirshfeld_spin": 0.63}, {"part": "SiH3", "count": 1, "distances_Å": {"La–Si": 2.788}, "Hirshfeld_charge_e": 0.0, "Hirshfeld_spin": 0.01}, {"part": "SiH3", "count": 2, "distances_Å": {"La–Si": 3.061}, "Hirshfeld_charge_e": 0.06, "Hirshfeld_spin": 0.18}], "angles_degrees": {"Si–La–Si": [44, 70]}, "zero_point_energy_eV": 2.04, "atoms_Å": "La 0.000 0.000 0.000; Si -0.817 -2.495 -0.939; H -0.029 -3.742 -0.758; H 0.138 -1.590 -1.816; H -1.977 -2.755 -1.830; Si -2.708 -0.760 1.209; H -3.400 0.242 2.058; H -3.652 -1.709 0.586; H -2.250 0.127 0.004; Si -0.951 -1.747 2.331; H -0.837 -1.235 3.720; H -0.935 -3.222 2.280; H 0.446 -1.339 1.758"}}, {"species": "La(SiH3)3⁻", "spin": "doublet", "⟨S²⟩_in_ωB97M-V": 0.75, "starts_relaxed": {"by the learned potential": 16, "by DFT": 3}, "in_ωB97X-D3(BJ)": {"parts": [{"part": "La", "count": 1, "Hirshfeld_charge_e": 0.31, "Hirshfeld_spin": 0.84}, {"part": "SiH3", "count": 2, "distances_Å": {"La–Si": 3.079}, "Hirshfeld_charge_e": -0.44, "Hirshfeld_spin": 0.04}, {"part": "SiH3", "count": 1, "distances_Å": {"La–Si": 2.904}, "Hirshfeld_charge_e": -0.43, "Hirshfeld_spin": 0.09}], "angles_degrees": {"Si–La–Si": [114, 122, 123]}, "zero_point_energy_eV": 1.825, "atoms_Å": "La 0.000 0.000 0.000; Si 1.222 -0.981 -2.651; H 1.715 -2.412 -2.659; H 2.454 -0.245 -3.133; H 0.365 -0.960 -3.899; Si -2.799 0.726 0.266; H -3.466 1.347 1.471; H -3.763 1.109 -0.832; H -1.717 1.857 0.010; Si 1.833 -0.402 2.442; H 3.099 0.426 2.482; H 1.268 -0.136 3.820; H 2.391 -1.798 2.619"}}], "run_times": ["ωB97X-D3(BJ) relaxations of a neutral species, with its vibrations, and its single points in four functionals and with spin–orbit coupling, and its ions at that structure, its Hartree–Fock orbitals and its dipole in small fields, in PySCF (13 atoms): 774 s on 8 vCPUs (AMD EPYC).", "CCSD(T) in a quadruple-zeta basis, in PySCF, 9 runs (9 to 13 atoms): 102 to 2,165 s each on 8 vCPUs (AMD EPYC, Intel Xeon).", "search over the ions' shapes, conformers and spins, with the learned potential OrbMol-v2, 3 runs (4 to 13 atoms): 14 to 39 s each on 4 vCPUs (AMD EPYC).", "ωB97X-D3(BJ) relaxations of a cation, with its vibrations, and its single points in four functionals and with spin–orbit coupling, in PySCF (13 atoms): 1,142 s on 8 vCPUs (AMD EPYC).", "ωB97X-D3(BJ) relaxations of an anion, with its vibrations, and its single points in four functionals and with spin–orbit coupling, in PySCF (13 atoms): 849 s on 8 vCPUs (Intel Xeon).", "ωB97X-D3(BJ) relaxations of an anion, with its vibrations, and its single points in four functionals and with spin–orbit coupling, in PySCF, 3 runs (4 to 13 atoms): 55 to 1,219 s each on 4 vCPUs (AMD EPYC).", "ωB97X-D3(BJ) relaxations of a neutral species, with its vibrations, and its single points in four functionals and with spin–orbit coupling, and its ions at that structure, its Hartree–Fock orbitals and its dipole in small fields, in PySCF, 2 runs (4 to 9 atoms): 38 to 990 s each on 4 vCPUs (AMD EPYC, Intel Xeon).", "ωB97X-D3(BJ) relaxations of a cation, with its vibrations, and its single points in four functionals and with spin–orbit coupling, in PySCF, 2 runs (4 to 9 atoms): 35 to 487 s each on 4 vCPUs (AMD EPYC).", "ωB97X-D3(BJ) relaxations of a cation, with a single point in ωB97M-V, in PySCF (9 atoms): 49 s on 4 vCPUs (AMD EPYC).", "ωB97X-D3(BJ) relaxations of an anion, with a single point in ωB97M-V, in PySCF (9 atoms): 51 s on 4 vCPUs (AMD EPYC).", "CCSD(T) in a quadruple-zeta basis, in PySCF, 3 runs (4 atoms): 8 to 25 s each on 4 vCPUs (AMD EPYC)."]}